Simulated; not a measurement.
{"formula": "CuMg14NiO16", "space_group": "Pmmm", "property": "orbital make-up of the electronic states", "method": {"name": "r²SCAN+U (U = 3 eV on Cu and 2.4 eV on Ni), with Löwdin's projections of the states", "program": "our DFT code", "known_error": "In our tests on eleven compounds of Cr to Ni, VASP's U, which acts on other orbitals than our DFT code's, gave the d states 1 to 9 points more of the valence edge, in one made the lowest empty state another band's, and moved the d states' centre up by up to 0.4 eV and the anion's p down by up to 0.6 in the five where those were compared, while another choice of orbitals often changes a share by 10 to 60% of itself."}, "notes": ["Our DFT code projects the states on free atoms' orbitals, made orthogonal by Löwdin's method, and our own script averages over energy, so counts and shares are approximate.", "A shell's centre is the mean energy of the middle 80% of its filled states, over all its element's atoms, and its marks are the means around their 10% and 90% points. Its count includes its share of the bonds, so a formally empty shell has one too.", "What a shell has below the lowest energy that is counted, as in the 2s bands of N, O and F, is left out, so its count can be short.", "Energies are from the valence-band top, and states are counted down to −12 eV. A shell may have gaps between its marks, so its centre is a mean and needn't be a level. Weight in a distant band can pull a mark far out, and the centre too.", "The U lowers the filled states of the shell that it acts on and raises the empty ones, so these figures depend on its size.", "The shares of the highest filled and the lowest empty state are means over any states that are degenerate with them. Those within 0.3 eV can differ, since a flatter band nearby can outweigh that state.", "The rest of the states lies in shells that aren't named, such as most elements' outer s, or in no orbital, as between the atoms. Most metals' empty p shells aren't projected on, so their neighbours' counts and shares take in part of that weight.", "The remaining notes are on the crystal's structure and ground state.", "In our tests on ten oxides and oxychlorides of divalent Cu, the gap in r²SCAN with a U missed measured ones by 0.4 eV on average, and was from 1.0 too narrow to 0.4 too wide.", "r²SCAN+U can choose the wrong magnetic order, or give one to a crystal that really has none.", "Where Cu is beyond divalent, the gap and the moments can be false: r²SCAN with a U gave both to LaCuO₃, whose films are paramagnetic metals (Wang et al., arXiv:2504.07369, 2025)."], "caution": "The crystal's structure or ground state is in some doubt; see the notes after the results.", "values": {"filled_shells": {"Cu 3d": {"electrons_per_atom": 9.2, "centre_eV": -4.26, "lower_mark_eV": -6.2, "upper_mark_eV": -2.0}, "Ni 3d": {"electrons_per_atom": 8.2, "centre_eV": -3.17, "lower_mark_eV": -5.8, "upper_mark_eV": -1.4}, "O 2p": {"electrons_per_atom": 5.5, "centre_eV": -3.37, "lower_mark_eV": -5.5, "upper_mark_eV": -1.9}}, "shares_within_0.3_eV_of_the_valence_band_top_percent": {"O 2p": 62, "Cu 3d": 22, "Ni 3d": 12, "the rest": 4}, "shares_within_0.3_eV_of_the_conduction_band_bottom_percent": {"Cu 3d": 66, "O 2p": 29, "the rest": 5}, "shares_of_the_highest_filled_state_percent": {"O 2p": 61, "Cu 3d": 22, "Ni 3d": 13, "the rest": 4}, "shares_of_the_lowest_empty_state_percent": {"Cu 3d": 68, "O 2p": 27, "the rest": 5}}, "structure": {"cell": {"a": 4.205, "b": 8.348, "c": 8.471}, "sites": [["Cu", "1a", 0, 0, 0], ["Mg", "1e", 0, 0.5, 0], ["Mg", "1g", 0, 0.5, 0.5], ["Mg", "2o", 0.5, 0.2469, 0], ["Mg", "2p", 0.5, 0.2486, 0.5], ["Mg", "2s", 0.5, 0, 0.2517], ["Mg", "2t", 0.5, 0.5, 0.25], ["Mg", "4u", 0, 0.2471, 0.252], ["Ni", "1c", 0, 0, 0.5], ["O", "1b", 0.5, 0, 0], ["O", "1d", 0.5, 0, 0.5], ["O", "1f", 0.5, 0.5, 0], ["O", "1h", 0.5, 0.5, 0.5], ["O", "2m", 0, 0.2435, 0], ["O", "2n", 0, 0.2535, 0.5], ["O", "2q", 0, 0, 0.2589], ["O", "2r", 0, 0.5, 0.2474], ["O", "4v", 0.5, 0.2496, 0.2495]], "relaxed_in": "r²SCAN+U (U = 3 eV on Cu and 2.4 eV on Ni)", "starting_structure": "a calculated one from the Materials Project"}, "ground_state": {"method": "r²SCAN+U", "program": "our DFT code", "energy_above_hull_meV_per_atom": 12, "magnetic_order": "antiferromagnetic"}, "notes_on_the_results": {"notes": ["The remaining notes are on the crystal's structure and ground state.", "The electrons with a U may settle in several states, and this is the lowest that a search found in this cell."]}, "run_times": {"this_property": ["Our DFT code, r²SCAN+U single point with density of states (64 atoms, 3×3×3 k-mesh, 7×7×7 k-mesh for the density of states, spin-polarised): 5.5 min on 16 vCPUs (AMD EPYC)."]}}